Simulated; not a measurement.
{"formula": "TaO(PO4)", "space_group": "Pnma", "property": "Bader charges", "method": {"name": "r²SCAN, with Bader's analysis of the density", "program": "our DFT code", "known_error": "In our tests on over 100 crystals, our DFT code's and VASP's mean charges of an element differed by 0.01 e in the median, and by about 0.3 e at most, in perchlorates, where our DFT code's match a calculation with all the electrons."}, "notes": ["Sites are numbered by element in the order of the structure's list, and are given only where an element's atoms differ by 0.05 e or more.", "A Bader charge is not an oxidation state: in a salt it's usually smaller, and in an alloy it also counts how the atoms share the space.", "Our own script averages the atoms' charges, and gives any maximum of the density on a bond between two like atoms of a non-metal or metalloid to those atoms.", "The values leave out spin–orbit coupling.", "The remaining notes are on the crystal's structure and ground state.", "In a wide-gap oxide of Ti, V, Nb, Ta, Mo or W, the gap in r²SCAN is typically 0 to 15% below the measured edge of absorption, by our tests."], "structure": {"cell": {"a": 11.329, "b": 5.366, "c": 6.721}, "sites": [["Ta", "4c", 0.0625, 0.25, 0.1684], ["P", "4c", 0.346, 0.25, 0.9724], ["O", "4a", 0, 0, 0], ["O", "4c", 0.215, 0.25, 0.0295], ["O", "4c", 0.4186, 0.25, 0.1647], ["O", "8d", 0.1278, 0.5155, 0.3533]], "relaxed_in": "r²SCAN", "starting_structure": "a calculated one from the Materials Project"}, "values": {"mean_charges_e": {"Ta": 3.16, "P": 3.94, "O": -1.42}, "charges_of_unlike_sites_e": {"O1": -1.16, "O2": -1.47, "O3": -1.47, "O4": -1.5}, "mean_basin_volumes_Å3": {"Ta": 8.9, "P": 2.7, "O": 16.5}}, "ground_state": {"method": "r²SCAN", "program": "our DFT code", "energy_above_hull_meV_per_atom": 0, "magnetic_order": "none"}, "notes_on_the_results": {"notes": ["The basins leave out 8% of the cell, where the density is under 0.001 electrons per bohr³.", "The remaining notes are on the crystal's structure and ground state.", "The crystal's relaxation began in space group P2_1/m with 28 atoms in the primitive cell, and ended within 0.03 Å of the higher symmetry of space group Pnma."]}, "run_times": {"this_property": ["Our DFT code, r²SCAN single point with Bader charges (28 atoms, 96 k-points): 21 s on 16 vCPUs (AMD EPYC)."]}}